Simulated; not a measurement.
{"formula": "Sr4Ti5Si4O22", "space_group": "C2/m", "property": "Seebeck coefficient against doping and temperature", "of": {"carriers": "holes"}, "method": {"name": "Boltzmann equation at a constant relaxation time, on r²SCAN's bands with spin–orbit coupling", "program": "The DFT code and BoltzTraP2 26.3.1", "known_error": "In our only tests with gaps over 1 eV in r²SCAN, on three oxides and TiCoSb, whose gaps reach 2.2 eV, it fell short of all 14 measured coefficients, typically by a third. Our checks add no k-points between the lines that a note describes, so a value can occasionally be off by several times what they show, above all where many bands cross near an edge, as in a supercell."}, "notes": ["Each mass is that of one parabolic band with as many holes and the same conductivity or Seebeck coefficient.", "While one sign of carrier conducts, the coefficient depends on how the relaxation time changes with energy, and not on its length. The second set of values has scattering in proportion to the density of states, which in doped crystals missed measurements by more, nearly always falling short, and sometimes had the wrong sign.", "The highest power factor is sought among the dopings of 10¹⁷ to 10²¹ per cm³ that give the coefficient the carriers' own sign, and leave the Fermi level within 0.5 eV of the gap.", "Doping only moves the Fermi level in the static crystal's bands, which is crude at 10²¹ per cm³. Phonon drag and polarons are left out, and whether the crystal can be so doped or so heated isn't calculated.", "The remaining notes are on the crystal's structure and ground state.", "The gap in r²SCAN is typically 20 to 30% too narrow, by our tests."], "caution": "Some of these results are doubtful; see the notes after them.", "values": {"net_doping_per_cm3": [1e+18, 1e+19, 1e+20, 1e+21], "seebeck_coefficient_microvolt_per_K": {"300 K": [686, 488, 289, 86], "600 K": [732, 533, 334, 134], "900 K": [773, 575, 377, 181]}, "seebeck_coefficient_with_scattering_by_density_of_states_microvolt_per_K": {"300 K": [686, 488, 289, 85], "600 K": [722, 523, 324, 117], "900 K": [753, 554, 355, 154]}, "seebeck_coefficient_by_axis_microvolt_per_K": {"best conducting": {"300 K": [688, 490, 291, 83], "600 K": [726, 527, 328, 123], "900 K": [762, 564, 365, 167]}, "second": {"300 K": [644, 445, 246, 91], "600 K": [768, 570, 377, 219], "900 K": [845, 647, 449, 256]}, "third": {"300 K": [null, null, null, 216], "600 K": [813, 614, 409, 169], "900 K": [830, 632, 434, 245]}}, "conductivity_over_relaxation_time_1e18_per_ohm_m_s": {"300 K": [0.0042, 0.042, 0.41, 3.3], "600 K": [0.0027, 0.027, 0.26, 2.1], "900 K": [0.0018, 0.018, 0.18, 1.6]}, "conductivity_over_relaxation_time_by_axis_1e18_per_ohm_m_s": {"best conducting": {"300 K": [0.011, 0.11, 1.1, 9.2], "600 K": [0.0071, 0.071, 0.7, 5.6], "900 K": [0.0047, 0.047, 0.46, 3.9]}, "second": {"300 K": [0.0011, 0.01, 0.099, 0.55], "600 K": [0.00061, 0.0061, 0.06, 0.58], "900 K": [0.00056, 0.0056, 0.056, 0.56]}, "third": {"300 K": [null, null, null, 0.2], "600 K": [0.00026, 0.0026, 0.026, 0.23], "900 K": [0.00024, 0.0024, 0.024, 0.21]}}, "fermi_level_below_the_valence_band_top_eV": {"300 K": [-0.16, -0.1, -0.04, 0.04], "600 K": [-0.37, -0.25, -0.13, 0.01], "900 K": [-0.59, -0.41, -0.23, -0.04]}, "conductivity_mass_in_electron_masses": {"300 K": [6.8, 6.8, 6.9, 8.5], "600 K": [11, 11, 11, 13], "900 K": [15, 15, 16, 18]}, "seebeck_mass_in_electron_masses": {"300 K": [4.5, 4.4, 4.3, 3.0], "600 K": [3.2, 3.2, 3.1, 2.6], "900 K": [2.9, 2.9, 2.9, 2.7]}, "highest_power_factor_over_relaxation_time_1e10_W_per_m_K2_s": {"300 K": 4.4, "600 K": 4.5, "900 K": 5.1}, "doping_at_that_power_factor_per_cm3": {"300 K": 3e+20, "600 K": 5e+20, "900 K": 9e+20}, "seebeck_coefficient_at_that_power_factor_microvolt_per_K": {"300 K": 189, "600 K": 198, "900 K": 194}, "gap_of_these_bands_eV": 2.42}, "structure": {"cell": {"a": 13.962, "b": 5.631, "c": 11.887, "beta": 114.35}, "sites": [["Sr", "4i", 0.265, 0, 0.233], ["Sr", "4i", 0.4538, 0, 0.7604], ["Ti", "2a", 0, 0, 0], ["Ti", "4h", 0, 0.2574, 0.5], ["Ti", "4i", 0.2265, 0, 0.4995], ["Si", "4i", 0.0943, 0, 0.7701], ["Si", "4i", 0.3427, 0, 0.9534], ["O", "4i", 0.0302, 0, 0.8563], ["O", "4i", 0.0951, 0, 0.5004], ["O", "4i", 0.2215, 0, 0.8449], ["O", "4i", 0.3534, 0, 0.0905], ["O", "4i", 0.4075, 0, 0.5006], ["O", "8j", 0.0635, 0.2348, 0.6819], ["O", "8j", 0.1055, 0.2604, 0.0814], ["O", "8j", 0.2083, 0.2499, 0.3819]], "relaxed_in": "r²SCAN", "starting_structure": "a measured one from the Crystallography Open Database"}, "ground_state": {"method": "r²SCAN", "program": "dft", "energy_above_hull_meV_per_atom": 0, "magnetic_order": "none"}, "notes_on_the_results": {"notes": ["The holes are so heavy that they may hop rather than move in bands, which the calculation assumes.", "The bands have a gap of 2.42 eV, against a gap of 2.42 eV without spin–orbit coupling.", "Within 0.3 eV of their top, the valence bands have maxima at the zone-boundary point k = (0, 0, 0.5) (one valley) and at the zone-boundary point k = (0.5, 0.5, 0) (one valley, 0.12 eV lower). Here k is in the reciprocal axes of the conventional cell. Valleys with a barrier of under 15 meV between them count as one. Where two bands cross, the interpolation can make the crossing look like a valley.", "The sums count the calculated bands' states within 1.2 eV of the band edges, with BoltzTraP2's limit on the Fermi function's argument (fd._FD_XMAX) set to 60. For the second set, our script finds the mean squared velocity at each energy in bins of 0.005 meV, on up to eight randomly shifted k-meshes.", "BoltzTraP2 interpolated the bands from 979 k-points that symmetry leaves distinct, and misses further points near the edges by about 1 meV. The crystal's lattice planes lie up to 10.8 Å apart, so each k-point near a band edge was put on a line of 16 across the zone, at right angles to those planes. As a check, the sums were repeated with lines of half as many, and with a Fourier series that is smoother from one line to the next, each time with other random shifts. That changes the given tables of Seebeck coefficients and conductivities by 5% or less, with a coefficient's size taken as at least 86 μV/K and at most 500. Any that it changes by over 5%, or doesn't give, is null, as is an axis's coefficient wherever its conductivity is. So is any mass or power factor that rests on one, or itself changes by over 10%, or whose best doping isn't settled.", "The values without an axis are for grains of all orientations side by side. In so low a symmetry the axes are the conductivity's principal ones, which are found anew at each doping and temperature. It can conduct under 5% as well along the third as it does at best, so the coefficient there is of little use."]}, "run_times": {"this_property": ["r²SCAN+SOC single point with band energies, 3 runs (35 atoms, 24 k-points): from 44 s (bands at 32 k-points) to 85 s (bands at 70 k-points) on 16 vCPUs (AMD EPYC), summing to 3.0 min.", "r²SCAN+SOC single point with band energies, 6 runs (35 atoms, 24 k-points): from 89 s (bands at 145 k-points) to 8.9 min (bands at 146 k-points) on 16 vCPUs (Intel Xeon), summing to 29 min.", "BoltzTraP2, band interpolation and Boltzmann transport, 3 runs (35 atoms, 22 bands): from 21 s (495 irreducible k-points) to 37 s (979 irreducible k-points) on 4 vCPUs (AMD EPYC), summing to 86 s.", "BoltzTraP2, band interpolation and search for valleys (35 atoms, 22 bands, 113 irreducible k-points): 2 s on 4 vCPUs (Intel Xeon).", "Together these used 8.7 vCPU-hours."]}}